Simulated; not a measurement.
{"property": "core-level binding energies and their shifts (XPS)", "surface": "amorphous Al₂O₃ with 7.2 F per nm²", "species": "H2O (water), adsorbed whole. Its O is bonded to 1 Al of the surface. It donates 1 hydrogen bond. Within the slab 1 Al–F bond opened.", "structure_from": "r²SCAN+rVV10 in our DFT code relaxed it, after a search with a learned potential. It's the lowest structure found in which the adsorbate stays whole, and its reactions, which may lead lower, weren't searched for. In that functional it lies at -1.39 eV from the clean slab and the free adsorbate.", "series": ["Core levels after adsorption of the hydrides of C, N, O and F on amorphous Al₂O₃ with 7.2 F per nm², changing the element", "Core levels after adsorption of water and the alcohols, ROH, on amorphous Al₂O₃ with 7.2 F per nm², changing the group R", "Core levels after adsorption of OHx on amorphous Al₂O₃ with 7.2 F per nm², changing the number of H", "Core levels after adsorption of oxidants on amorphous Al₂O₃ with 7.2 F per nm², changing the oxidant", "Core levels after adsorption of H2O on amorphous Al₂O₃, changing how the surface is ended"], "slab": "The slab was cut from a glass that the learned potential PET-MAD-S 1.6 quenched from the melt, and that r²SCAN+rVV10 relaxed to zero stress. Its lower part is held, and carries three split water molecules. That potential placed the water, and annealed the slab, and r²SCAN+rVV10 then chose among several forms. The top's F atoms took the places of the hydroxyls from four split water molecules. Here its cell has 36 Al, 54 O, 8 F and 8 H in all, on 1.11 nm², which makes 0.90 of the added species per nm². This is one patch of 1.1 nm² of one glass, whose sites differ from each other and from other patches'. The clean face is metastable, as a rearranged form of a slab of 103 atoms lies about 1.2 eV lower in r²SCAN+rVV10.", "definition": "A binding energy is the energy that takes one electron out of that atom's core shell, with the other electrons relaxed and the nuclei held, as in the main line of an X-ray photoelectron spectrum (XPS). It counts from the clean face's vacuum level, with the substrate's own lines held where they are on the clean face, as spectra are aligned in practice. A measured spectrum counts from the sample's Fermi level, and so lies several eV lower, so it's the distances between the lines here, the substrate's included, that compare with one. A shift is this line less the other, so that a positive one is a higher binding energy. Its initial-state part is the change in the depth of the shell's Kohn–Sham level without a hole, and its final-state part is the rest, which is negative where the hole is better screened. Satellites, multiplets and vibrations are left out.", "method": "Plane-wave PAW DFT in VASP 6.6.1, in r²SCAN, HSE06 and PBEsol, all on that one structure, with a cutoff of 450 eV, real-space projectors, Gaussian smearing of 0.05 eV, the Γ point, and the Coulomb kernel cut off across the vacuum. The PAW files are Al_GW, O, F and H. Each energy is the difference of two self-consistent total energies, with and without the hole (ΔSCF). The hole is spherical and has no spin, and the rest of the core is frozen. The runs have no spin. The electron leaves the slab. Our own classical correction turns the thin slab, with a hole in every cell, into a thick solid with one hole. It treats the hole as a charge in a layered dielectric (after Komsa and Pasquarello, Phys. Rev. Lett. 110, 095505, 2013), whose permittivity is the slab's own answer to a field in r²SCAN. With a hole the bands' fillings are held, with few or no empty bands, so VASP's warnings of too few bands and of their order are expected. The energy is minimised until a step gains under 3 meV, or for at most 16 steps (twice, if those still gain over 30), in PBEsol from the ground state's orbitals, and then in each other functional from the last one's. That aims at the state which grows out of the ground state, though where the hole pulls an empty level down, electrons can drift into it. Charges are Bader's, from critic2, and count the hole's own. They're only a rough guide to a shift, since a hole makes its atom's basin swell, and the border between two atoms of one element moves easily. So a species' gain of Bader electrons overstates what the hole draws from the slab, most of all where its atom is bonded to the surface. A bond here is a distance within about 0.4 Å of the sum of two covalent radii.", "scale": "The calculation gives only differences, so each functional is made to match one measured line of each element, which no shift depends on: O 1s at 539.9 eV in H2O gas (as given by Ozaki et al., 2016); Al 2p3/2 at 72.7 eV from the Fermi level in aluminium (as given by Preobrajenski et al., 2021), with HSE06 made to match r²SCAN on AlCl3 gas instead; F 1s at 694.31 eV in HF gas (as given by Beach, 1985). ", "known_errors": "Our lab check was on OH, water and small molecules on oxides, half of them on TiO₂. r²SCAN missed 14 measured shifts between two lines of one element in one sample by 0.30 eV on average, or 11% of their mean size (HSE06 by 0.31 eV and PBEsol by 0.29 eV), and by 1.1 at most, and had the right sign in 14 of the 14 of 0.2 eV or more. It missed 4 distances between lines of unlike elements by 0.34 eV on average, or 0.16% (HSE06 by 0.26 eV and PBEsol by 0.53 eV), and by 0.5 at most. That met our own marks. It had no case like this one, with such a species on this sort of substrate, so these values' errors may be larger. The scale of Al is set in a metallic crystal, and carries over to other materials less well. On such scales r²SCAN's binding energies of gases were off from measurements by -0.1 to +0.1 eV for Sn, -1.2 to -0.3 eV for Ti, -1.1 to -0.3 eV for Cr, +0.3 to +0.4 eV for Fe and +0.2 to +0.9 eV for Co (at most 0.3%), and no other element was tested. A distance between such a line and another element's has that error too, and shifts between like compounds should be surer. On the molecules by which we chose the PAW files, r²SCAN's shifts differed on average from those of all-electron PySCF, whose whole core relaxes, by 0.03 eV for O (2%; 8 molecules; 0.05 eV in the final-state part alone), 0.15 eV for Al (6%; 6 molecules; 0.09 eV in the final-state part alone) and 0.03 eV for F (3%; 8 molecules; 0.01 eV in the final-state part alone). In tests on a few insulators and semiconductors, a line moved by 0.03 eV on average and 0.16 at most with the holes twice as far apart, at the same coverage (21 holes, in PBEsol); by 0.03 eV on average and 0.10 at most with a thicker slab (9 holes, in PBEsol); by 0.01 eV on average and 0.08 at most with a finer k-mesh (15 holes, in PBEsol); by 0.03 eV on average and 0.13 at most with a cutoff of 600 eV and exact projectors (9 holes, in r²SCAN). Between our thin slabs of one compound, the distance of the substrate's own lines from each other varies by up to about 0.4 eV (0.7 in SrTiO₃). No shift of a surface species from a free molecule was checked against measurements, and such a one also has the error of the face's vacuum level. The lines are for this coverage, and include the field of the species in the other cells. In three PBEsol tests outside metals, a quarter of the coverage moved a line by 0.14 to 0.37 eV, or 14 to 27% of the species' change to the vacuum level. A line also depends on its structure: bonds 0.02 Å shorter moved one molecule's Hf 4f by 0.22 eV.", "substrate": {"about": "Its own lines are of a hole on one atom near the clean slab's middle, which is only 5 Å under its outermost atoms, moved by their initial-state shifts to the mean of that element's atoms there.", "binding_energy_eV": {"Al 2p3/2": {"r²SCAN": 81.18, "HSE06": 81.2, "PBEsol": 80.92}, "O 1s": {"r²SCAN": 537.72, "HSE06": 537.72, "PBEsol": 537.74}}, "standard_deviation_of_those_atoms'_levels_in_r²SCAN_eV": {"Al": 0.41, "O": 0.36}, "electronic_permittivity_in_the_slab's_middle_in_r²SCAN": 2.8, "change_of_the_vacuum_level_from_the_clean_face's_in_r²SCAN_eV": -0.5}, "lines": [{"line": "O 1s", "atom": "O1", "which_is": "O in H2O, bonded to 2 H, and to Al of the surface", "atoms_like_it_with_itself": 1, "bond_lengths_ang": {"H": [0.96, 0.98], "surface Al": [1.95]}, "hydrogen_bonds": ["donated to F, 1.94 Å from the H"], "height_over_the_clean_face's_outermost_heavy_atom_ang": 0.2, "binding_energy_eV": {"r²SCAN": 541.71, "HSE06": 541.73, "PBEsol": 541.57}, "shifts": [{"from": "the substrate's own line", "eV": {"r²SCAN": 3.99, "HSE06": 4.01, "PBEsol": 3.83}, "initial-state_part_in_r²SCAN_eV": 2.17, "final-state_part_in_r²SCAN_eV": 1.82}, {"from": "free H2O's O bonded to 2 H", "eV": {"r²SCAN": 1.82, "HSE06": 1.83, "PBEsol": 1.67}, "initial-state_part_in_r²SCAN_eV": 3.21, "final-state_part_in_r²SCAN_eV": -1.39}], "in_r²SCAN": {"bader_charge_without_and_with_the_hole_e": [-1.33, null], "species'_gain_of_bader_electrons_with_the_hole": 0.13, "correction_for_the_hole's_images_already_included_eV": 2.98}}, {"line": "Al 2p3/2", "atom": "Al2", "which_is": "surface Al bonded to F and 4 O, and to O of the species", "atoms_like_it_with_itself": 1, "bond_lengths_ang": {"F": [1.82], "O": [1.83, 1.86, 1.92, 2.13], "species O": [1.95]}, "height_over_the_clean_face's_outermost_heavy_atom_ang": -1.7, "binding_energy_eV": {"r²SCAN": 81.93, "HSE06": 81.93, "PBEsol": 81.61}, "shifts": [{"from": "the substrate's own line", "eV": {"r²SCAN": 0.75, "HSE06": 0.73, "PBEsol": 0.68}, "initial-state_part_in_r²SCAN_eV": 0.49, "final-state_part_in_r²SCAN_eV": 0.26}], "in_r²SCAN": {"bader_charge_without_and_with_the_hole_e": [2.53, 2.99], "correction_for_the_hole's_images_already_included_eV": 2.69}}, {"line": "F 1s", "atom": "F3", "which_is": "surface F bonded to Al", "atoms_like_it_with_itself": 1, "bond_lengths_ang": {"Al": [1.69]}, "hydrogen_bonds": ["accepted from O, 1.94 Å from the H"], "height_over_the_clean_face's_outermost_heavy_atom_ang": 0.4, "binding_energy_eV": {"r²SCAN": 691.64, "HSE06": 691.59, "PBEsol": 691.61}, "in_r²SCAN": {"bader_charge_without_and_with_the_hole_e": [-0.85, 0.0], "correction_for_the_hole's_images_already_included_eV": 2.98}}, {"line": "Al 2p3/2", "atom": "Al4", "which_is": "surface Al bonded to F and 3 O", "atoms_like_it_with_itself": 1, "bond_lengths_ang": {"F": [1.65], "O": [1.76, 1.84, 1.85]}, "height_over_the_clean_face's_outermost_heavy_atom_ang": -1.6, "binding_energy_eV": {"r²SCAN": 81.06, "HSE06": 81.09, "PBEsol": 80.82}, "shifts": [{"from": "the substrate's own line", "eV": {"r²SCAN": -0.12, "HSE06": -0.11, "PBEsol": -0.1}, "initial-state_part_in_r²SCAN_eV": -0.57, "final-state_part_in_r²SCAN_eV": 0.45}], "in_r²SCAN": {"bader_charge_without_and_with_the_hole_e": [2.49, 2.95], "correction_for_the_hole's_images_already_included_eV": 2.7}}], "agreement_of_the_functionals": {"shifts_whose_sign_they_agree_on": 4, "shifts_whose_sign_they_disagree_on": 0, "their_mean_span": "0.10 eV, or 6% of the shifts' mean size"}, "clean_face's_top_atoms'_binding_energies_in_r²SCAN_eV": ["F bonded to 2 Al, 0.0 Å deep: 692.31", "F bonded to 2 Al, 1.3 Å deep: 693.33", "Al bonded to 2 F and 2 O, 1.0 Å deep: 81.18", "Al bonded to 2 F and 2 O, 2.4 Å deep: 81.94", "O bonded to 3 Al, 2.1 Å deep: 537.58", "O bonded to 3 Al, 2.3 Å deep: 538.76", "F bonded to Al, 0.5 Å deep: 690.53", "F bonded to Al, 1.5 Å deep: 691.86", "Al bonded to 2 F and 3 O, 1.5 Å deep: 81.08", "Al bonded to F and 4 O, 2.0 Å deep: 82.10", "Al bonded to 4 O and 2 F, 2.7 Å deep: 81.97", "Al bonded to 4 O, 2.9 Å deep: 80.53", "Al bonded to 4 O, 2.7 Å deep: 81.53"], "structure": {"about": "In Å, with z along the outward normal. The atoms with lines are numbered, and the rest of the species and the slab's nearest atoms follow.", "cell_ang": [[10.363, 0.0, 0.0], [-0.074, 10.699, 0.0], [0.0, 0.0, 22.0]], "atoms": ["O1 0.00 0.00 0.00", "Al2 0.30 0.29 -1.90", "F3 1.06 -2.67 0.20", "Al4 0.56 -4.99 -1.78", "H 0.19 -0.94 0.22", "H 0.52 0.54 0.61", "F 0.85 -5.74 -0.33", "Al 2.12 -2.60 -1.11", "O -0.51 -3.66 -2.17", "F 1.64 1.43 -1.42", "O -1.18 -0.71 -2.28", "O -0.68 -6.06 -2.63", "O 2.14 -4.12 -2.18", "O 1.40 -1.21 -1.97", "O -0.88 1.70 -2.44", "O 1.25 0.62 -3.78", "Al -1.63 -4.63 -3.34", "Al -2.23 0.59 -2.90", "F 3.72 -2.37 -0.72", "Al 2.60 1.64 -2.94", "Al 2.19 -1.02 -3.61", "Al -0.70 -2.17 -3.08", "O 1.55 -7.47 -3.31", "Al -0.24 -7.59 -3.34", "O -0.34 -4.77 -4.81", "O 0.68 -2.08 -4.20", "O 3.56 0.12 -2.83", "Al 3.45 -4.10 -3.51"]}, "run_times": ["the ground state of a slab in VASP, in PBEsol and then r²SCAN and then HSE06, with its answer to a field (106 atoms): 772 s on 16 vCPUs (AMD EPYC).", "a core hole of a slab in VASP, in PBEsol and then r²SCAN and then HSE06, 4 runs (106 atoms): 275 to 555 s each on 16 vCPUs (AMD EPYC, Intel Xeon)."]}